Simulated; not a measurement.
{"material": "amorphous SiO₂/largely crystalline HfO₂ with an oxide layer of Cs, at 3.6×10¹⁴ cations/cm²", "family": "thinner and thicker dipole layers between amorphous silica and largely crystalline hafnia", "design": {"dopant": "Cs", "codopant": null, "share": 50, "cations": 4}, "added_cations_1e14_per_cm2": {"Cs": 3.63}, "method": "Learned potentials made this structure. NEP89 quenched the two films, and PET-MAD relaxed them, and then, with every mass set to 25 u, melted the middle of the stack at 5000 K, held it at 3200 K for 4.5 ps, cooled it to 1400 K in 9 ps and then to 100 K, and relaxed it. r²SCAN at 500 eV (PAW, Γ point, dipole correction) then relaxed it for up to 12 steps, towards 0.12 eV/Å. Atoms tagged 0 stayed where the potentials put them, and those tagged 2 moved as one body. The undoped stacks' and crystalline oxides' values were calculated beforehand in the DFT code, with the same PAW files. A threshold shift is the vacuum step of a blank, which is the same stack with a layer of HfO₂, less this stack's. The blank's layer has as many cations as this one. What HSE06 adds to the blank is taken from a blank with eight. No cell was tested for whether bonds still join the silica to the hafnia.", "check_against_measurements": "At this dose the method failed its check. With La, Al and Y, mean shifts from the blank were 0.165 V off, where predicting no shift gives 0.166, though the three came out in the measured order. From the stack with no layer, which wasn't the check's zero, they were 0.05 V off. The measured values were interpolated or scaled from other doses, and the other elements and quantities are unchecked at this one. No measured shift was compared for Cs.", "limits": "There is no silicon channel, gate metal or fixed charge, and the layer was put at the interface by hand. The potentials have no explicit long-range electrostatics. PET-MAD's energies favour large dipoles more than r²SCAN's do, so it probably exaggerates differences between layers. The slab's free faces can set its gap. The melt's height is fixed by an assumed volume for each oxide, which the added thickness mostly repeats.", "note": "This is one small glass. Its step scatters from glass to glass by 0.6 to 1.2 V, depending on the layer, so only the mean of many is a prediction. A state's shares are as the DFT code divides it among the atoms, and another division would give other shares.", "zero_of_the_shifts": "The blank only adds HfO₂ to HfO₂, which should shift nothing, yet its vacuum step lies 0.21 ± 0.05 V from that of the stack with no layer, for an unknown cause. So the zero of these shifts is unsure by about that much, and those from the blank were mostly more negative than the measured ones.", "threshold_shift_of_all_cells_V": {"mean": -1.535, "standard_error": 0.116, "cells": 126, "mean_from_the_stack_with_no_layer": -1.317}, "r2SCAN": {"vacuum_step_hafnia_less_silica_eV": -0.079, "slab_gap_eV": 3.593, "highest_filled_state_shares": {"O": 0.91, "Si": 0.0, "Hf": 0.07, "Cs": 0.02}, "lowest_empty_state_shares": {"O": 0.57, "Si": 0.06, "Hf": 0.18, "Cs": 0.19}, "threshold_shift_V": -1.653, "largest_force_left_eV_per_angstrom": 0.101, "dopants": {"Cs": {"effective_coordination_number": 5.36, "oxygen_bond_angstrom": 3.115, "share_of_its_oxygens_on_Si": 0.45, "share_of_its_oxygens_on_Hf": 0.55}}, "Si_O_Si_bridges": 47, "oxygens_on_one_Si": 2, "O_O_bonds": 0}, "structure_from_the_learned_potentials": {"cell_angstrom": [10.5, 10.5, 29.0], "elements": "O O O O Si O O Si Si Si O O Si O O O O Si Si O O O O O Si Si O Si O O O O O Si Si Si O Si Si Si Si O O O O O O Si O O O O O O O O O O Si Si Si O O Si O O Si O O O Si O O O O O Hf O O Hf O O O O Hf O O O O O O O Hf O Hf O Hf O O Hf O O Hf Hf Hf Hf O Hf Hf O O Hf O O Hf O O O O O O Hf Hf O Hf O O O O O Hf Hf Hf O O Hf O Hf O O Hf O O O O Cs Cs Cs O Cs", "tags": "101101000001100010010001011001010111111110001101100101011110111010010001211112222122122111112211122211121112211212122121211121121212222212211222111111", "positions_angstrom": [[2.692, 7.074, 10.064], [8.428, 9.501, 7.61], [1.199, 2.436, 9.865], [2.739, 7.458, 14.772], [6.46, 1.243, 6.134], [7.27, 6.585, 11.838], [7.334, 5.438, 5.85], [0.918, 10.482, 6.648], [5.293, 10.36, 8.378], [8.407, 6.592, 6.309], [3.147, 2.494, 6.217], [9.26, 4.97, 12.48], [6.667, 7.899, 11.13], [2.041, 4.934, 6.187], [6.105, 4.55, 8.1], [6.341, 0.931, 7.726], [5.21, 10.412, 9.974], [0.314, 2.493, 8.46], [7.405, 8.448, 8.306], [1.913, 9.919, 10.21], [0.814, 1.424, 7.37], [8.409, 8.034, 5.478], [5.873, 8.886, 7.917], [4.538, 5.136, 10.36], [0.693, 5.272, 7.054], [5.326, 10.398, 11.585], [5.696, 1.408, 12.122], [3.574, 0.929, 6.262], [9.287, 2.164, 8.854], [5.35, 2.774, 9.89], [3.861, 0.274, 7.738], [3.857, 10.047, 12.149], [2.281, 0.068, 5.75], [0.567, 9.437, 9.432], [2.302, 7.277, 13.287], [0.325, 5.066, 12.184], [7.015, 5.035, 13.985], [1.161, 6.67, 9.775], [9.062, 1.256, 10.17], [7.614, 5.093, 12.554], [2.286, 10.02, 11.774], [7.872, 6.982, 7.801], [10.147, 10.115, 5.699], [5.003, 0.852, 5.464], [6.38, 9.231, 12.089], [0.205, 7.954, 9.946], [0.218, 3.897, 7.719], [6.437, 2.425, 11.046], [1.679, 1.002, 12.198], [9.927, 5.966, 6.284], [1.153, 6.205, 8.282], [5.194, 7.59, 10.541], [7.592, 0.254, 5.473], [1.746, 8.709, 12.583], [3.555, 4.084, 8.227], [7.5, 1.334, 10.457], [3.571, 6.628, 12.416], [7.081, 3.781, 11.628], [0.859, 2.227, 11.469], [6.264, 4.364, 6.468], [3.995, 6.571, 10.854], [9.804, 10.347, 9.881], [0.604, 5.451, 10.649], [4.898, 4.13, 9.141], [9.778, 1.862, 11.505], [6.743, 2.852, 6.019], [3.355, 4.049, 6.602], [1.047, 3.582, 12.364], [0.94, 9.397, 7.852], [4.732, 4.597, 5.913], [8.635, 9.6, 6.001], [7.578, 8.436, 9.912], [4.572, 9.522, 21.721], [8.462, 7.766, 19.85], [8.448, 9.52, 17.894], [5.676, 2.699, 17.804], [9.71, 4.269, 18.287], [7.34, 0.776, 23.481], [2.042, 9.52, 21.515], [0.8, 2.522, 23.103], [7.34, 7.778, 23.492], [1.072, 6.154, 13.126], [7.34, 4.271, 23.487], [4.897, 4.276, 23.529], [4.494, 0.77, 17.829], [4.897, 7.77, 23.532], [4.576, 2.524, 21.716], [0.679, 4.259, 19.649], [8.457, 0.781, 19.865], [5.939, 4.299, 19.747], [3.189, 4.283, 19.89], [3.169, 2.671, 17.857], [6.045, 2.523, 23.11], [9.819, 9.522, 21.724], [4.497, 4.291, 18.338], [3.184, 7.757, 19.874], [7.022, 2.514, 19.36], [4.898, 0.775, 23.532], [7.291, 6.031, 21.532], [6.044, 9.522, 23.113], [0.384, 5.99, 17.796], [5.916, 7.748, 19.726], [9.704, 0.776, 18.292], [0.795, 6.023, 23.106], [1.851, 2.494, 19.361], [1.841, 9.563, 19.371], [0.648, 0.785, 19.659], [3.457, 7.773, 22.001], [6.04, 6.024, 23.113], [0.384, 2.52, 17.781], [8.461, 4.282, 19.856], [8.704, 7.774, 22.014], [3.174, 5.989, 17.905], [7.29, 9.524, 21.528], [7.054, 6.032, 19.392], [4.574, 6.025, 21.713], [10.152, 4.276, 23.534], [5.638, 6.028, 17.841], [2.094, 7.776, 23.479], [5.977, 0.765, 19.424], [9.82, 6.026, 21.72], [1.792, 6.015, 19.376], [7.01, 9.515, 19.343], [3.152, 0.785, 19.785], [3.46, 4.274, 21.998], [8.429, 2.523, 17.876], [4.532, 0.794, 15.98], [2.047, 2.525, 21.515], [3.173, 9.432, 17.885], [2.094, 4.27, 23.472], [4.46, 7.758, 18.302], [3.462, 0.773, 21.998], [8.708, 4.275, 22.012], [10.153, 0.774, 23.532], [9.823, 2.526, 21.72], [0.799, 9.52, 23.105], [0.68, 7.773, 19.624], [8.71, 0.774, 22.01], [2.093, 0.771, 23.469], [8.442, 6.035, 17.902], [9.716, 7.775, 18.267], [2.044, 6.029, 21.519], [10.151, 7.771, 23.536], [7.296, 2.529, 21.526], [5.668, 9.33, 17.784], [2.065, 4.463, 15.465], [6.767, 2.32, 15.014], [5.852, 7.521, 14.854], [0.39, 9.554, 17.808], [1.983, 10.278, 15.301]]}, "structure_after_r2SCAN": {"cell_angstrom": [10.5, 10.5, 29.0], "elements": "O O O O Si O O Si Si Si O O Si O O O O Si Si O O O O O Si Si O Si O O O O O Si Si Si O Si Si Si Si O O O O O O Si O O O O O O O O O O Si Si Si O O Si O O Si O O O Si O O O O O Hf O O Hf O O O O Hf O O O O O O O Hf O Hf O Hf O O Hf O O Hf Hf Hf Hf O Hf Hf O O Hf O O Hf O O O O O O Hf Hf O Hf O O O O O Hf Hf Hf O O Hf O Hf O O Hf O O O O Cs Cs Cs O Cs", "tags": "101101000001100010010001011001010111111110001101100101011110111010010001211112222122122111112211122211121112211212122121211121121212222212211222111111", "positions_angstrom": [[2.561, 6.921, 10.227], [8.428, 9.501, 7.61], [1.206, 2.434, 9.851], [2.41, 7.432, 14.852], [6.46, 1.243, 6.134], [7.212, 6.546, 11.856], [7.334, 5.438, 5.85], [0.918, 10.482, 6.648], [5.293, 10.36, 8.378], [8.407, 6.592, 6.309], [3.147, 2.494, 6.217], [9.192, 4.946, 12.62], [6.607, 7.861, 11.149], [2.041, 4.934, 6.187], [6.105, 4.55, 8.1], [6.341, 0.931, 7.726], [5.213, 10.412, 9.969], [0.314, 2.493, 8.46], [7.405, 8.448, 8.306], [1.909, 9.888, 10.223], [0.814, 1.424, 7.37], [8.409, 8.034, 5.478], [5.873, 8.886, 7.917], [4.51, 5.113, 10.386], [0.693, 5.272, 7.054], [5.318, 10.384, 11.58], [5.676, 1.395, 12.122], [3.574, 0.929, 6.262], [9.287, 2.164, 8.854], [5.363, 2.778, 9.89], [3.861, 0.274, 7.738], [3.85, 10.048, 12.14], [2.281, 0.068, 5.75], [0.564, 9.43, 9.436], [2.209, 7.28, 13.313], [0.215, 5.057, 12.134], [6.918, 5.037, 14.06], [1.044, 6.617, 9.793], [9.057, 1.253, 10.168], [7.536, 5.078, 12.632], [2.278, 10.03, 11.793], [7.872, 6.982, 7.801], [10.147, 10.115, 5.699], [5.003, 0.852, 5.464], [6.364, 9.218, 12.08], [0.158, 7.952, 9.924], [0.218, 3.897, 7.719], [6.428, 2.421, 11.069], [1.679, 1.02, 12.18], [9.927, 5.966, 6.284], [1.153, 6.205, 8.282], [5.11, 7.566, 10.59], [7.592, 0.254, 5.473], [1.726, 8.736, 12.607], [3.555, 4.084, 8.227], [7.499, 1.342, 10.471], [3.562, 6.652, 12.535], [7.038, 3.775, 11.684], [0.858, 2.236, 11.456], [6.264, 4.364, 6.468], [3.937, 6.522, 10.952], [9.798, 10.346, 9.87], [0.299, 5.421, 10.565], [4.898, 4.13, 9.141], [9.78, 1.856, 11.495], [6.743, 2.852, 6.019], [3.355, 4.049, 6.602], [1.009, 3.618, 12.299], [0.94, 9.397, 7.852], [4.732, 4.597, 5.913], [8.635, 9.6, 6.001], [7.522, 8.386, 9.916], [2.936, 10.162, 21.893], [6.83, 8.402, 20.018], [6.83, 10.162, 18.061], [4.06, 3.34, 17.957], [8.093, 4.905, 18.466], [5.705, 1.416, 23.653], [0.407, 10.16, 21.687], [-0.835, 3.162, 23.275], [5.705, 8.418, 23.664], [0.992, 6.203, 12.963], [5.705, 4.911, 23.659], [3.262, 4.916, 23.701], [2.838, 1.417, 18.011], [3.262, 8.41, 23.704], [2.94, 3.164, 21.888], [-0.952, 4.912, 19.824], [6.825, 1.416, 20.028], [4.309, 4.935, 19.921], [1.558, 4.931, 20.061], [1.542, 3.326, 18.048], [4.41, 3.163, 23.282], [8.184, 10.162, 21.896], [2.879, 4.932, 18.518], [1.566, 8.397, 20.027], [5.397, 3.15, 19.526], [3.263, 1.415, 23.704], [5.656, 6.671, 21.704], [4.409, 10.162, 23.285], [-1.23, 6.649, 17.97], [4.292, 8.386, 19.881], [8.095, 1.412, 18.47], [-0.84, 6.663, 23.278], [0.219, 3.139, 19.54], [0.223, 10.196, 19.535], [-0.979, 1.415, 19.837], [1.822, 8.413, 22.172], [4.404, 6.664, 23.285], [-1.229, 3.168, 17.974], [6.83, 4.928, 20.015], [7.069, 8.414, 22.186], [1.553, 6.625, 18.073], [5.655, 10.164, 21.7], [5.436, 6.67, 19.565], [2.939, 6.665, 21.885], [8.517, 4.916, 23.706], [4.042, 6.651, 18.005], [0.458, 8.416, 23.651], [4.343, 1.413, 19.591], [8.185, 6.666, 21.892], [0.18, 6.663, 19.554], [5.386, 10.165, 19.51], [1.524, 1.42, 19.931], [1.825, 4.914, 22.17], [6.813, 3.15, 18.05], [2.785, 1.447, 16.153], [0.412, 3.165, 21.687], [1.548, 10.05, 18.039], [0.458, 4.91, 23.644], [2.86, 8.392, 18.451], [1.827, 1.413, 22.17], [7.073, 4.915, 22.184], [8.518, 1.414, 23.704], [8.188, 3.166, 21.892], [-0.836, 10.16, 23.277], [-0.945, 8.42, 19.819], [7.075, 1.414, 22.182], [0.458, 1.411, 23.641], [6.815, 6.681, 18.049], [8.111, 8.426, 18.464], [0.409, 6.669, 21.691], [8.516, 8.411, 23.708], [5.66, 3.169, 21.698], [4.048, 9.991, 17.953], [0.31, 5.005, 15.744], [5.179, 2.704, 15.167], [5.431, 7.289, 15.272], [-1.215, 10.179, 17.964], [0.768, 10.207, 15.26]]}, "run_times": ["melt and quench of 2 cells with the learned potential PET-MAD, 64 runs (150 atoms): 2,106 to 4,467 s each on 4 vCPUs (AMD EPYC, Intel Xeon).", "r²SCAN relaxation, 127 runs (150 atoms): 109 to 1,030 s each on 16 vCPUs (AMD EPYC, Intel Xeon).", "HSE06 single point, 4 runs (150 atoms): 405 to 669 s each on 16 vCPUs (AMD EPYC, Intel Xeon)."]}